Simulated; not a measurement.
{"material": "amorphous Ni₅₀W₃₀B₂₀", "nominal_atomic_percent": {"B": 20.0, "Ni": 50.0, "W": 30.0}, "how_its_cells_were_made": "The learned potential PET-MAD-S 1.6 cooled 6 melts of about 100 atoms (starting temperature 4000 to 4500 K) at 110 to 120 K/ps, with its pressure corrected to DFT's, to 45% of their starting temperature, and then to 300 K in a few ps. VASP, in r²SCAN at one k-point, without spin, then relaxed each glass's atoms and volume at 0 K. So fast a quench leaves more disorder than a real glass has, and the composition may really crystallise or unmix.", "cell": "Number 4 of 6. One cell's values scatter about the glass's.", "atoms_in_the_cell": {"B": 20, "Ni": 50, "W": 30}, "structure": {"method": "A learned potential's quench, relaxed in r²SCAN by VASP.", "cubic_cell_side_angstrom": 10.409, "positions_angstrom": {"B": [[6.59, 1.73, 5.4], [1.72, 6.59, 9.54], [3.3, 9.02, 6.11], [0.33, 10.37, 5.78], [8.32, 5.94, 4.26], [2.87, 5.24, 2.32], [4.59, 4.27, 6.99], [8.98, 5.51, 8.73], [3.85, 8.72, 9.47], [5.27, 3.42, 2.75], [6.53, 6.68, 4.16], [7.09, 1.97, 0.8], [10.21, 4.39, 7.98], [3.05, 2.13, 8.37], [8.51, 1.64, 8.45], [6.18, 10.32, 8.63], [7.61, 9.96, 2.88], [6.46, 6.88, 7.43], [9.3, 3.1, 5.01], [4.55, 0.46, 1.57]], "Ni": [[8.05, 8.29, 1.09], [4.13, 9.0, 1.02], [6.63, 1.78, 9.23], [10.31, 8.6, 3.98], [4.54, 9.51, 7.7], [3.12, 8.25, 4.27], [1.25, 0.06, 3.96], [1.05, 4.52, 2.1], [8.56, 3.52, 9.25], [6.75, 8.92, 7.17], [8.73, 1.32, 10.39], [5.1, 2.28, 0.95], [8.04, 5.9, 0.19], [2.78, 2.57, 10.27], [2.92, 3.03, 6.58], [0.77, 4.63, 6.1], [2.03, 8.72, 10.2], [2.23, 4.06, 4.23], [9.21, 2.77, 7.02], [0.68, 9.11, 8.16], [6.02, 5.33, 5.94], [8.05, 8.0, 3.53], [6.6, 3.2, 6.95], [3.6, 7.14, 2.21], [1.58, 8.77, 2.23], [0.07, 10.05, 10.35], [1.33, 8.48, 5.89], [7.42, 0.8, 6.96], [10.08, 0.7, 7.63], [6.88, 5.19, 8.5], [3.68, 10.23, 3.17], [3.73, 6.81, 10.12], [2.69, 4.74, 0.37], [9.9, 6.75, 5.29], [5.88, 7.21, 1.21], [8.24, 7.26, 8.2], [9.95, 4.68, 3.99], [1.57, 6.69, 1.15], [3.25, 3.17, 2.29], [1.0, 2.79, 8.33], [8.41, 1.74, 2.3], [7.29, 5.79, 2.55], [7.08, 9.7, 4.96], [9.17, 4.07, 1.69], [1.75, 0.67, 9.24], [7.59, 7.2, 5.76], [2.96, 1.7, 4.37], [4.87, 1.54, 7.46], [6.94, 3.67, 1.59], [4.76, 6.03, 7.99]], "W": [[0.35, 6.63, 7.61], [6.52, 10.25, 0.67], [2.36, 0.44, 6.84], [3.17, 5.77, 5.88], [4.85, 3.64, 9.12], [9.77, 10.09, 2.16], [8.51, 4.99, 6.44], [10.04, 7.58, 10.07], [2.82, 7.66, 7.83], [5.0, 4.99, 1.03], [9.18, 8.96, 6.44], [9.7, 6.59, 2.22], [0.18, 4.97, 10.16], [4.79, 0.15, 5.41], [4.68, 5.5, 3.65], [4.19, 0.52, 9.72], [0.39, 2.36, 0.43], [8.9, 0.89, 4.66], [0.45, 2.33, 3.01], [7.37, 3.63, 4.17], [4.82, 3.19, 4.97], [5.6, 8.66, 3.16], [6.07, 1.25, 3.21], [2.47, 4.81, 8.31], [6.02, 8.12, 9.43], [5.09, 7.73, 5.7], [1.5, 6.48, 3.81], [2.15, 0.72, 1.52], [8.36, 9.69, 9.06], [0.81, 2.15, 5.58]]}}, "density": {"method": "The volume that VASP's r²SCAN gave after the learned potential's quench.", "known_error": "Against 31 measured amorphous metals it was 3% high on average, and its root-mean-square error in a change was 9%.", "g_per_cm3": 12.8}, "resistivity": {"method": "Calculated by the Kubo–Greenwood formula, in r²SCAN without spin, by our plane-wave PAW DFT code, at 500 eV on a shifted 3×3×3 mesh. The formula's delta function is broadened to a half-width of 0.1 eV at 1/e of its height. The conductivity is averaged over the axes. The structure is VASP's relaxed one, with no thermal motion, so the temperature enters only by the Fermi function. Spin–orbit coupling, localisation beyond the cell, and a real sample's impurities, voids and surfaces are left out.", "known_error": "It narrowly missed our bar on 93 measured amorphous metals with under 40% of Mn, Fe and Co. It was about 10% low on average, and the root-mean-square error of the logarithm was 26% (32% among films), against 53% for one constant. By a split made afterwards, the 71 that are based on transition metals give 21% against 28%, with 83% of clearly different pairs in the right order, where our bar is 85%. All ten that measure over 300 µΩ cm came out at 0.4 to 0.7 of that. Only one of the 93 held nitrogen, and none was a boride or phosphide of an early transition metal.", "at_300_k_microohm_cm": 155.0, "at_other_broadenings_microohm_cm": {"0.05 eV": 160.0, "0.2 eV": 155.0, "0.4 eV": 151.0}, "notes_on_the_results": {"cautions": ["Among the checked alloys that were calculated at 100 to 200 µΩ cm, one constant did as well as this method (22%), so a small difference from another such alloy may not be real."]}}, "density_of_states": {"method": "Our sums over the same levels, in r²SCAN without spin, by our plane-wave PAW DFT code, each broadened by exp(−x²/s²) with s = 0.15 eV, and counting both spins.", "known_error": "It wasn't checked against measurements. A measured Sommerfeld coefficient is larger than the bare one, by the electrons' coupling to vibrations and spins.", "at_the_fermi_level_per_ev_and_atom": 0.67}, "run_times": ["r²SCAN ground state and Kubo–Greenwood sums in our DFT code (100 atoms): 173 s on 16 vCPUs (AMD EPYC)."]}